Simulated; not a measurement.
{"material": "amorphous SiO₂/largely crystalline HfO₂ with an oxide layer of 50% Ba and 50% W", "family": "dipole layers between amorphous silica and largely crystalline hafnia", "design": {"dopant": "Ba", "codopant": "W", "share": 50}, "added_cations_1e14_per_cm2": {"Ba": 3.63, "W": 3.63}, "method": "Learned potentials made this structure. NEP89 quenched the two films, and PET-MAD relaxed them, and then, with every mass set to 25 u, melted the middle of the stack at 5000 K, held it at 3200 K for 4.5 ps, cooled it to 1400 K in 9 ps and then to 100 K, and relaxed it. r²SCAN at 500 eV (PAW, Γ point, dipole correction) then relaxed it for up to 12 steps, towards 0.12 eV/Å. Atoms tagged 0 stayed where the potentials put them, and those tagged 2 moved as one body. The undoped stacks' and crystalline oxides' values were calculated beforehand in the DFT code, with the same PAW files. A threshold shift is the vacuum step of a blank, which is the same stack with a layer of HfO₂, less this stack's.", "check_against_measurements": "This method missed its check: for six elements, differences between mean shifts were 0.32 V off, where 0.25 was allowed and predicting no change gives 0.44. That supports a large change's direction, and not its size. The other quantities are unchecked. No measured shift was compared for Ba. No measured shift was compared for W.", "limits": "There is no silicon channel, gate metal or fixed charge, and the layer was put at the interface by hand. The potentials have no explicit long-range electrostatics. PET-MAD's energies favour large dipoles more than r²SCAN's do, so it probably exaggerates differences between layers. The slab's free faces can set its gap. The melt's height is fixed by an assumed volume for each oxide, which the added thickness mostly repeats.", "note": "This is one small glass. Its step scatters from glass to glass by 0.6 to 1.2 V, depending on the layer, so only the mean of many is a prediction. A state's shares are as the DFT code divides it among the atoms, and another division would give other shares.", "zero_of_the_shifts": "The blank only adds HfO₂ to HfO₂, which should shift nothing, yet its vacuum step lies 0.26 ± 0.05 V from that of the stack with no layer, for an unknown cause. So the zero of these shifts is unsure by about that much, and those from the blank were mostly more negative than the measured ones.", "threshold_shift_of_all_cells_V": {"mean": -0.804, "standard_error": 0.086, "cells": 128, "mean_from_the_stack_with_no_layer": -0.54}, "r2SCAN": {"vacuum_step_hafnia_less_silica_eV": 0.13, "slab_gap_eV": 3.037, "highest_filled_state_shares": {"Si": 0.0, "O": 0.95, "Hf": 0.04, "W": 0.0, "Ba": 0.0}, "lowest_empty_state_shares": {"Si": 0.0, "O": 0.39, "Hf": 0.08, "W": 0.53, "Ba": 0.0}, "threshold_shift_V": -1.913, "largest_force_left_eV_per_angstrom": 0.096, "dopants": {"Ba": {"effective_coordination_number": 5.26, "oxygen_bond_angstrom": 2.702, "share_of_its_oxygens_on_Si": 0.18, "share_of_its_oxygens_on_Hf": 0.53}, "W": {"effective_coordination_number": 4.4, "oxygen_bond_angstrom": 1.816, "share_of_its_oxygens_on_Si": 0.0, "share_of_its_oxygens_on_Hf": 0.67}}, "Si_O_Si_bridges": 47, "oxygens_on_one_Si": 2, "O_O_bonds": 0}, "structure_from_the_learned_potentials": {"cell_angstrom": [10.5, 10.5, 30.0], "elements": "Si Si Si O O Si O Si O O O O O Si O Si O Si O O O Si O O Si O O O O O Si Si Si O Si Si O Si O O O O Si O Si O O O O O Si Si O O O Si Si O O O Si O O Si O O O O O O O O O O Hf O Hf Hf Hf O O Hf O O O O O O Hf Hf O Hf Hf O O Hf Hf O O Hf Hf Hf O O O Hf O Hf O Hf Hf O O O O O Hf O O Hf O O O O O O O O O O Hf O O O O O Hf O O Hf O O O Hf W Ba W W Ba O O O O O O Ba O Ba O O O O O O O W O O", "tags": "011111111000010101011101111100100011001111100111110000000001000010010111211122221121122112212122121221212111221211121122111121211211222121222221111111111111111111111111", "positions_angstrom": [[6.223, 4.49, 6.395], [6.096, 4.302, 9.498], [8.478, 2.532, 10.313], [3.86, 2.526, 12.292], [7.686, 9.577, 12.761], [1.466, 5.523, 10.531], [1.039, 4.922, 9.108], [10.454, 7.172, 12.385], [9.55, 1.946, 16.276], [4.187, 0.811, 5.744], [7.568, 8.087, 5.846], [6.368, 3.982, 7.923], [7.666, 4.291, 5.647], [4.821, 6.539, 13.279], [9.73, 7.758, 7.327], [4.661, 1.169, 11.868], [4.166, 2.169, 7.938], [7.406, 0.451, 11.954], [9.373, 4.705, 7.581], [8.604, 1.558, 11.654], [4.2, 10.199, 12.43], [3.91, 8.835, 11.543], [4.89, 8.663, 6.199], [3.776, 7.6, 12.56], [7.555, 7.964, 12.403], [5.972, 5.88, 9.779], [8.905, 7.232, 12.859], [6.966, 10.394, 10.514], [3.679, 10.112, 8.038], [10.27, 10.38, 7.055], [7.503, 0.177, 9.03], [9.988, 9.17, 8.068], [6.169, 7.696, 6.655], [6.127, 0.39, 8.22], [6.173, 7.471, 9.808], [3.99, 4.013, 11.565], [9.416, 6.224, 5.298], [9.2, 7.764, 5.792], [9.814, 3.356, 9.996], [2.092, 6.962, 10.078], [4.928, 8.365, 10.376], [2.498, 4.565, 11.31], [1.389, 8.418, 10.132], [8.571, 9.499, 8.746], [10.389, 3.931, 8.594], [7.412, 7.746, 10.802], [8.3, 1.58, 9.014], [7.256, 3.584, 10.392], [0.241, 5.79, 11.559], [9.445, 9.992, 14.807], [9.216, 4.729, 5.951], [3.746, 9.859, 6.418], [6.428, 7.874, 8.278], [5.076, 3.48, 5.789], [2.205, 9.547, 5.877], [0.645, 10.102, 5.721], [0.906, 2.618, 6.052], [0.977, 9.071, 8.689], [0.717, 1.18, 5.25], [4.714, 3.747, 10.14], [3.995, 2.358, 6.318], [5.842, 6.102, 6.357], [2.51, 2.918, 5.926], [4.596, 0.791, 8.701], [4.461, 0.98, 10.271], [0.59, 2.769, 7.672], [10.373, 3.712, 5.375], [2.495, 9.336, 10.885], [10.183, 8.895, 5.026], [6.295, 7.282, 13.16], [6.157, 1.349, 12.454], [4.788, 5.116, 12.439], [9.733, 4.703, 23.151], [4.507, 0.765, 21.317], [9.745, 7.512, 20.856], [1.004, 6.177, 21.343], [0.984, 0.568, 23.444], [6.233, 8.477, 24.541], [2.729, 3.23, 24.544], [6.233, 9.951, 23.152], [4.389, 6.174, 21.231], [9.663, 2.136, 20.889], [6.232, 1.978, 22.959], [4.228, 4.964, 17.685], [0.975, 0.909, 21.335], [4.481, 1.934, 24.916], [0.983, 1.939, 24.917], [0.211, 3.805, 20.577], [7.898, 4.916, 19.534], [9.733, 3.232, 24.544], [2.734, 9.953, 23.158], [6.273, 2.23, 20.77], [6.23, 3.229, 24.543], [9.564, 0.92, 19.299], [0.983, 7.187, 24.917], [9.736, 8.481, 24.546], [0.801, 10.222, 19.586], [2.733, 1.981, 22.958], [6.445, 0.867, 19.276], [4.483, 0.567, 23.443], [4.48, 5.815, 23.437], [4.693, 10.207, 19.48], [6.236, 7.227, 22.954], [4.464, 8.679, 20.938], [7.979, 1.934, 24.915], [0.836, 2.306, 17.382], [2.289, 6.515, 19.24], [2.93, 2.158, 20.687], [7.984, 7.184, 24.91], [0.982, 5.82, 23.441], [6.2, 7.542, 20.859], [0.979, 4.381, 24.97], [4.614, 3.332, 21.118], [2.684, 9.429, 19.191], [8.924, 3.53, 18.232], [4.481, 4.375, 24.965], [7.998, 10.009, 19.545], [6.997, 0.909, 15.278], [9.739, 1.983, 22.96], [2.734, 8.479, 24.544], [0.989, 8.716, 21.08], [9.774, 8.876, 19.299], [9.918, 4.663, 15.539], [1.48, 1.795, 19.18], [7.981, 4.376, 24.966], [8.005, 6.084, 21.264], [9.735, 9.953, 23.157], [7.99, 0.807, 21.321], [7.981, 8.604, 21.071], [6.232, 4.7, 23.152], [2.705, 7.661, 20.885], [6.245, 3.654, 19.195], [4.484, 7.182, 24.91], [2.732, 7.23, 22.957], [9.744, 7.233, 22.958], [1.09, 0.017, 17.391], [7.982, 5.815, 23.439], [2.608, 4.113, 20.04], [2.73, 4.703, 23.155], [7.983, 0.565, 23.444], [4.485, 9.624, 24.968], [7.981, 9.625, 24.969], [0.985, 9.629, 24.974], [4.578, 4.812, 19.597], [8.522, 0.44, 15.964], [1.082, 10.056, 13.431], [1.056, 5.124, 19.574], [2.687, 9.625, 16.911], [2.024, 5.517, 15.597], [6.22, 6.167, 19.394], [2.246, 2.639, 16.212], [0.94, 4.376, 17.925], [4.415, 6.285, 14.777], [7.15, 3.645, 15.711], [4.446, 9.928, 17.348], [4.893, 2.478, 16.726], [3.967, 1.597, 19.058], [5.586, 7.091, 16.927], [2.496, 7.904, 16.72], [8.131, 9.952, 17.396], [8.028, 3.364, 20.907], [0.118, 8.367, 11.171], [7.899, 5.75, 17.35], [0.944, 7.501, 13.568], [9.823, 6.029, 19.39], [8.549, 4.257, 16.572], [6.27, 8.831, 19.198], [2.767, 10.236, 15.268]]}, "structure_after_r2SCAN": {"cell_angstrom": [10.5, 10.5, 30.0], "elements": "Si Si Si O O Si O Si O O O O O Si O Si O Si O O O Si O O Si O O O O O Si Si Si O Si Si O Si O O O O Si O Si O O O O O Si Si O O O Si Si O O O Si O O Si O O O O O O O O O O Hf O Hf Hf Hf O O Hf O O O O O O Hf Hf O Hf Hf O O Hf Hf O O Hf Hf Hf O O O Hf O Hf O Hf Hf O O O O O Hf O O Hf O O O O O O O O O O Hf O O O O O Hf O O Hf O O O Hf W Ba W W Ba O O O O O O Ba O Ba O O O O O O O W O O", "tags": "011111111000010101011101111100100011001111100111110000000001000010010111211122221121122112212122121221212111221211121122111121211211222121222221111111111111111111111111", "positions_angstrom": [[6.223, 4.49, 6.395], [6.119, 4.316, 9.506], [8.492, 2.533, 10.308], [3.849, 2.524, 12.276], [7.71, 9.599, 12.78], [1.485, 5.552, 10.537], [1.011, 4.947, 9.122], [10.483, 7.266, 12.382], [9.498, 2.91, 16.228], [4.187, 0.811, 5.744], [7.568, 8.087, 5.846], [6.368, 3.982, 7.923], [7.666, 4.291, 5.647], [4.855, 6.556, 13.31], [9.73, 7.758, 7.327], [4.656, 1.168, 11.869], [4.166, 2.169, 7.938], [7.426, 0.469, 11.961], [9.373, 4.705, 7.581], [8.618, 1.568, 11.642], [4.213, 10.194, 12.444], [3.923, 8.828, 11.55], [4.89, 8.663, 6.199], [3.787, 7.586, 12.557], [7.585, 7.989, 12.381], [5.991, 5.891, 9.792], [8.933, 7.268, 12.846], [6.988, 10.4, 10.52], [3.679, 10.112, 8.038], [10.27, 10.38, 7.055], [7.504, 0.18, 9.033], [9.988, 9.17, 8.068], [6.169, 7.696, 6.655], [6.127, 0.39, 8.22], [6.195, 7.481, 9.816], [4.006, 4.023, 11.587], [9.416, 6.224, 5.298], [9.2, 7.764, 5.792], [9.844, 3.328, 9.991], [2.109, 6.981, 10.054], [4.948, 8.368, 10.384], [2.53, 4.579, 11.267], [1.407, 8.436, 10.129], [8.571, 9.499, 8.746], [10.389, 3.931, 8.594], [7.454, 7.776, 10.776], [8.296, 1.586, 9.005], [7.299, 3.614, 10.376], [0.311, 5.855, 11.612], [9.64, 10.831, 14.794], [9.216, 4.729, 5.951], [3.746, 9.859, 6.418], [6.428, 7.874, 8.278], [5.076, 3.48, 5.789], [2.205, 9.547, 5.877], [0.645, 10.102, 5.721], [0.906, 2.618, 6.052], [0.977, 9.071, 8.689], [0.717, 1.18, 5.25], [4.757, 3.751, 10.172], [3.995, 2.358, 6.318], [5.842, 6.102, 6.357], [2.51, 2.918, 5.926], [4.596, 0.791, 8.701], [4.454, 0.968, 10.27], [0.59, 2.769, 7.672], [10.373, 3.712, 5.375], [2.52, 9.341, 10.881], [10.183, 8.895, 5.026], [6.313, 7.306, 13.101], [6.158, 1.36, 12.414], [4.781, 5.105, 12.511], [9.75, 5.822, 23.124], [4.516, 1.854, 21.27], [9.747, 8.597, 20.828], [1.023, 7.28, 21.316], [1.001, 1.687, 23.417], [6.25, 9.595, 24.514], [2.746, 4.349, 24.516], [6.25, 11.069, 23.125], [4.409, 7.272, 21.201], [9.707, 3.21, 20.853], [6.25, 3.097, 22.931], [4.212, 6.031, 17.715], [0.992, 1.978, 21.312], [4.498, 3.052, 24.889], [1.0, 3.057, 24.889], [0.264, 4.89, 20.639], [7.929, 5.99, 19.494], [9.75, 4.351, 24.516], [2.751, 11.072, 23.13], [6.317, 3.311, 20.747], [6.247, 4.348, 24.516], [9.584, 1.977, 19.251], [1.0, 8.305, 24.89], [9.753, 9.6, 24.518], [0.82, 11.28, 19.561], [2.75, 3.099, 22.931], [6.446, 1.943, 19.249], [4.5, 1.685, 23.416], [4.498, 6.934, 23.409], [4.698, 11.284, 19.436], [6.253, 8.346, 22.927], [4.474, 9.774, 20.9], [7.996, 3.052, 24.887], [0.735, 3.355, 17.416], [2.286, 7.6, 19.215], [2.939, 3.235, 20.67], [8.001, 8.302, 24.883], [0.999, 6.938, 23.413], [6.218, 8.633, 20.818], [0.996, 5.499, 24.943], [4.64, 4.4, 21.088], [2.693, 10.468, 19.105], [8.991, 4.499, 18.22], [4.498, 5.493, 24.937], [8.008, 11.089, 19.501], [7.144, 1.654, 15.037], [9.756, 3.101, 22.932], [2.751, 9.598, 24.516], [1.009, 9.807, 21.056], [9.789, 9.938, 19.273], [9.886, 5.554, 15.516], [1.442, 2.89, 19.191], [7.998, 5.495, 24.938], [8.007, 7.183, 21.217], [9.752, 11.072, 23.129], [8.018, 1.905, 21.281], [7.99, 9.704, 21.037], [6.249, 5.819, 23.124], [2.722, 8.758, 20.858], [6.274, 4.727, 19.172], [4.501, 8.3, 24.883], [2.749, 8.349, 22.929], [9.761, 8.351, 22.93], [1.089, 1.085, 17.379], [7.999, 6.934, 23.412], [2.641, 5.191, 20.02], [2.747, 5.821, 23.128], [8.0, 1.684, 23.416], [4.502, 10.742, 24.941], [7.999, 10.744, 24.942], [1.002, 10.747, 24.946], [4.617, 5.885, 19.619], [8.626, 1.328, 15.858], [1.206, 10.253, 13.497], [1.082, 6.192, 19.602], [2.684, 10.711, 16.85], [2.002, 6.388, 15.744], [6.243, 7.247, 19.346], [2.155, 3.718, 16.263], [0.92, 5.427, 17.966], [4.501, 6.43, 14.835], [7.144, 4.447, 15.712], [4.437, 10.996, 17.28], [4.792, 3.605, 16.693], [3.92, 2.648, 19.008], [5.571, 8.0, 16.846], [2.49, 8.999, 16.497], [8.161, 10.961, 17.344], [8.078, 4.454, 20.858], [0.114, 8.399, 11.126], [7.846, 6.651, 17.287], [0.954, 7.714, 13.543], [9.834, 7.089, 19.371], [8.523, 5.139, 16.548], [6.279, 9.906, 19.15], [2.713, 11.386, 15.224]]}, "run_times": ["melt and quench of 2 cells with the learned potential PET-MAD, 64 runs (168 atoms): 2,217 to 6,016 s each on 4 vCPUs (AMD EPYC, Intel Xeon).", "r²SCAN relaxation, 128 runs (168 atoms): 144 to 1,282 s each on 16 vCPUs (AMD EPYC, Intel Xeon).", "HSE06 single point, 4 runs (168 atoms): 447 to 1,241 s each on 16 vCPUs (AMD EPYC, Intel Xeon)."]}